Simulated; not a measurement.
{"formula": "Ru2TiSn", "space_group": "Fm-3m", "property": "the formation energy and the cohesive energy", "method": {"name": "the RPA on formation and cohesion, starting from the crystal as relaxed in r²SCAN", "program": "VASP 6.6.1", "as_run": ["VASP calculated the energy by the RPA, with exact exchange, on r²SCAN's orbitals, for the structure that r²SCAN relaxed, and moved no atom."], "by_quantity": ["formation energy: RPA; from hcp Ti and white Sn", "cohesive energy: RPA"], "in_general": "Exact exchange plus correlation in the random-phase approximation (RPA), on r²SCAN's orbitals, for the relaxed crystal, its elements and most free atoms, without vibrations. It takes metals and magnets. In our tests it missed 41 measured formation enthalpies by 0.05 eV per atom on average, and r²SCAN by 0.07. Twelve light insulators' cohesive energies were 0.1 to 0.4 eV per atom below the measurements in Goldzak et al. (2022). VASP gives the exchange and correlation energies. In a second check, our DFT code repeats them for the crystal and most elements, but no free atom. Our own scripts combine and extrapolate runs with several cutoffs, k-meshes, boxes and frozen cores.", "caveats": ["The error is judged from the changes with the k-mesh and from tests against a second program. The cohesive energy's error also has an allowance for the free atoms, which is largest, and partly a guess, for an open d shell. Both errors leave out the RPA's own error.", "The RPA's orbitals, r²SCAN's and not PBEsol's, were chosen here partly because they matched measured energies and volumes slightly better, in tests that may have included this crystal."]}, "notes": ["VASP calculated the energy by the RPA, with exact exchange, on r²SCAN's orbitals, for the structure that r²SCAN relaxed, and moved no atom.", "The exact exchange has a correction for the frozen outer core of Sn, from separate runs with and without those shells in the valence.", "The error is judged from the changes with the k-mesh and from tests against a second program. The cohesive energy's error also has an allowance for the free atoms, which is largest, and partly a guess, for an open d shell. Both errors leave out the RPA's own error. Between two forms of one formula the elements cancel, which usually leaves an error of 0.01 to 0.025 eV per atom. The calculations went as far as 125 k-points for Ru₂TiSn, with reduced cutoffs on the finest mesh."], "structure": {"cell": {"a": 6.252}, "sites": [["Ru", "8c", 0.25, 0.25, 0.25], ["Ti", "4a", 0, 0, 0], ["Sn", "4b", 0.5, 0.5, 0.5]], "relaxed_in": "r²SCAN", "starting_structure": "a calculated one from the Materials Cloud three-dimensional crystals database, as copied in the data set Massive Atomic Diversity"}, "values": {"formation_energy_by_the_RPA_in_eV_per_atom": "-0.68 (from hcp Ti and white Sn)", "cohesive_energy_by_the_RPA_in_eV_per_atom": 5.93}, "notes_on_the_results": {"notes": ["Formation energy by the RPA: −0.68 ± 0.03 eV per atom, from hcp Ru (space group P6_3/mmc), hcp Ti (space group P6_3/mmc) and white Sn (space group I4_1/amd), whose energies were found beforehand. Solid Ru, Ti and Sn are as r²SCAN+rVV10 relaxed them.", "r²SCAN itself gives a formation energy of −0.648 eV per atom, from ω-Ti (space group P6/mmm, lower in r²SCAN than its usual form) and grey Sn (space group Fd-3m). From the RPA's forms of the elements it would give about −0.68.", "Cohesive energy by the RPA: 5.93 ± 0.21 eV per atom, from free atoms, without zero-point motion. For comparison, it gives 6.6 ± 0.3 for hcp Ru, 4.6 ± 0.6 for hcp Ti and 3.28 for white Sn, in eV per atom.", "r²SCAN itself gives a cohesive energy of 5.78 eV per atom. On the same structure as the RPA, exact exchange alone gives 0.1 eV per atom. All of these leave out spin–orbit coupling, which lowers a free atom of Sn, whose shell is open. That alone would make a measured cohesive energy lower, by up to about 0.18 eV per atom."], "on_the_method": {"uncertainty_of_the_calculation": {"formation energy": "0.03 eV per atom", "cohesive energy": "0.21 eV per atom"}}}, "run_times": {"this_calculation": ["Choice of k-meshes: 1 s on 4 vCPUs (Intel Xeon).", "VASP, r²SCAN ground state (4 atoms, 18×18×18 k-mesh): 1.8 min on 16 vCPUs (Intel Xeon).", "VASP, RPA@r²SCAN total energy with its ground state (4 atoms, 3×3×3 k-mesh, 460 eV cutoff, all bands, 307 eV response cutoff): 6.6 min on 32 vCPUs (Intel Xeon).", "VASP, EXX@r²SCAN energy with its ground state, 2 runs (4 atoms, 3×3×3 k-mesh): 37 to 45 s each on 16 vCPUs.", "VASP, RPA@r²SCAN total energy at reduced cutoffs with its ground state, 2 runs (4 atoms, 380 eV cutoff, bands to 220 eV, 150 eV response cutoff): 69 s (3×3×3 k-mesh) and 5.3 min (4×4×4 k-mesh) on 16 vCPUs.", "VASP, RPA@r²SCAN total energy at reduced cutoffs with its ground state (4 atoms, 5×5×5 k-mesh, 380 eV cutoff, bands to 220 eV, 150 eV response cutoff): 8.8 min on 32 vCPUs (Intel Xeon).", "Together these used 11 vCPU-hours."]}}